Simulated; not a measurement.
{"material": "Immm CsS(101) on R-3m NaInSe₂(10-11)", "family": "junctions of semiconductors and insulators", "design": {"substrate": "NaInSe2", "film": "CsS", "fit": 1}, "method": "One abrupt interface between two stoichiometric slabs in vacuum, at 0 K, with the film strained to the substrate. Indices are on the axes of each space group's standard setting. Each crystal was relaxed beforehand in r²SCAN+rVV10 in VASP. The learned potential PET-MAD ranked its faces and endings, and with D3 chose the arrangement, and but for magnetic metals and some other magnets set the film's thinning and inner displacements and each slab's far face, which DFT holds as they are. r²SCAN+rVV10 in our DFT code (PAW, 480 eV, dipole correction) relaxed up to 6 Å on each side of the interface, and the same atoms of each slab alone, for up to three pairs of endings. The values are those of the pair with the highest work of separation less the cost of its two cuts, which is the potential's less what the bare slabs gain in DFT. Band edges are those of the unstrained bulk crystals in HSE06, plus any spin–orbit shift from r²SCAN in VASP, lined up by the atoms' potentials in each slab's middle, and followed to the interface along any field there.", "check_against_measurements": {"summary": "The valence offsets were compared with published measurements on 103 pairs, whatever face was measured, and the conduction offsets on 40, many of them derived from measured gaps. They were 0.91 and 0.93 eV off (root mean square). Half of the valence offsets were within 0.38 eV, but 19 missed by over 1 eV, and the worst by 3.9 eV. Sorted afterwards, those with a face that is said to be made neutral by a partly filled plane, or with a warning of a field, did no better than predicting no change, and those with a gap of over 6 eV were about 1.2 eV off. The work and the dipole are unchecked. About a fifth of the library was added after this comparison: most of its magnets, ordered alloys and semimetals, every crystal of over 24 atoms, and those with Pr, Nd or a noble gas.", "properties": {"valence offset": {"bar": "missed, with a mean error in a change of 0.92 eV, against a bar of 0.35 and 1.76 for predicting no change", "least_change_taken_as_resolved": "0.95 eV"}, "conduction offset": {"bar": "missed, with a mean error in a change of 0.70 eV, against a bar of 0.35 and 1.42 for predicting no change", "least_change_taken_as_resolved": "0.95 eV"}}}, "known_limit": "Our DFT code often warns that a k-mesh, which is shifted off Γ, lacks the crystal's symmetry. For 107 bulk crystals with that warning, the HSE06 gaps were within 0.1 eV of VASP's. Its effect on the slabs is untested.", "warnings": ["Nothing tests how far the two crystals would react in time, or whether this interface could be grown. Other faces, endings or oxygen contents can give very different values."], "caution": "Some of these results are doubtful; see the notes after them.", "substrate": {"formula": "NaInSe2", "space_group": "R-3m", "lattice_lengths_A": [3.979, 3.979, 20.692], "face": "(10-11)", "cells_in_the_ending": 2, "outer_planes_before_relaxing": "Na, Se₂ at 0.8 Å, In₂ at 1.7 Å, Se₂ at 2.6 Å", "on_the_relaxed_bare_face": "each element's outermost atom lies at a depth of 0.0 Å for Na, 0.4 Å for Se and 1.6 Å for In", "hse06_gap_eV": 1.78, "r2scan_rvv10_gap_without_spin_orbit_coupling_eV": 1.46, "spin_orbit_coupling_included": true, "bare_ionisation_energy_eV": 5.34, "bare_electron_affinity_eV": 3.55}, "film": {"formula": "CsS", "space_group": "Immm", "lattice_lengths_A": [5.132, 7.331, 8.886], "face": "(101)", "cells_in_the_ending": 1, "outer_planes_before_relaxing": "Cs, S₂ at 1.2 Å, Cs at 2.4 Å", "on_the_relaxed_bare_face": "each element's outermost atom lies at a depth of 0.0 Å for Cs and 1.1 Å for S", "note": "The lattice lengths are the unstrained crystal's, and the bare levels the strained film's.", "hse06_gap_eV": 2.7, "r2scan_rvv10_gap_without_spin_orbit_coupling_eV": 1.91, "spin_orbit_coupling_included": true, "bare_ionisation_energy_eV": 3.07, "bare_electron_affinity_eV": 0.36}, "fit": "3 cells of CsS(101) on 4 of NaInSe₂(10-11), with [010] along [01-1-1], in 111.3 Å² and 172 atoms; the film is strained by +1.7% and −3.0% in the plane and +1.3% along its normal", "values": {"valence_offset_eV": 1.06, "conduction_offset_eV": 1.98, "work_of_separation_J_per_m2": 0.35, "shortest_distance_across_A": 2.7, "interface_dipole_eV": -1.21, "alignment": "staggered (type II), with the lower conduction edge in NaInSe₂ and the higher valence edge in CsS"}, "standard_errors": {}, "definitions": {"valence_offset_eV": "The film's valence edge less the substrate's.", "conduction_offset_eV": "The film's conduction edge less the substrate's.", "work_of_separation_J_per_m2": "The energy to part the interface into two relaxed slabs, with the film still strained.", "shortest_distance_across_A": "The shortest distance between an atom of the substrate and one of the film.", "interface_dipole_eV": "How far joining raises the film's levels against the substrate's, from where a common vacuum level puts them."}, "search": ["the learned potential PET-MAD, with D3's dispersion, relaxed 32 placings, and has a work of separation of 0.41 J/m² for this one", "NaInSe₂(10-11) is made neutral by a partly filled outer plane, and ends, before relaxing and in 2 cells of its face, in Na, Se₂ at 0.8 Å, In₂ at 1.7 Å, Se₂ at 2.6 Å", "CsS ends, before relaxing and in one cell of its face, in Cs, S₂ at 1.2 Å, Cs at 2.4 Å"], "other_endings": [], "bonding": "shortest distance across 2.70 Å (S–Na, the film's atom first); contacts within 1.17 times their covalent radii and 0.7 Å of both atoms' shortest: S–Na 3.6 per nm² at 2.70–2.94 Å, Cs–Se 4.5 per nm² at 3.50–3.87 Å, Cs–In 0.9 per nm² at 4.25 Å", "structure": {"cell_A": [[-1.99, 6.992, 0.0], [-13.928, -6.992, 0.0], [0.0, 0.0, 60.48]], "symbols": "Na Se Se In In Se Se Na Na Se Se In In Se Se Na Na Se Se In In Se Se Na Na Se Se In In Se Se Na Na Se Se In In Se Se Na Na Se Se In In Se Se Na Na Se Se In In Se Se Na Na Se Se In In Se Se Na Na Se Se In In Se Se Na Na Se Se In In Se Se Na Na Se Se In In Se Se Na Na Se Se In In Se Se Na Na Se Se In In Se Se Na Na Se Se In In Se Se Na Cs S S Cs Cs S S Cs Cs S S Cs Cs S S Cs Cs S S Cs Cs S S Cs Cs S S Cs Cs S S Cs Cs S S Cs Cs S S Cs Cs S S Cs Cs S S Cs Cs S S Cs Cs S S Cs Cs S S Cs", "substrate_atoms": 112, "positions_from_the_learned_potential_A": [[-8.0, 3.28, 7.46], [-3.99, -1.77, 7.86], [-1.96, 5.36, 7.79], [-2.0, -0.43, 9.02], [-5.94, -0.38, 9.02], [-7.98, 1.5, 9.68], [-3.96, 1.45, 9.71], [-5.93, 3.6, 10.43], [-2.03, 3.62, 10.41], [-3.96, 5.62, 11.5], [-5.99, -1.36, 11.49], [-7.96, 0.42, 12.29], [-3.98, 0.41, 12.26], [-5.97, 2.1, 13.14], [-1.99, 2.1, 13.14], [-3.98, 4.16, 13.97], [-5.97, -2.83, 13.97], [-1.99, 6.23, 14.79], [-3.98, -0.77, 14.79], [-5.97, 0.95, 15.67], [-1.99, 0.95, 15.67], [-3.98, 2.66, 16.54], [-7.96, 2.66, 16.54], [-1.99, 4.73, 17.36], [-5.97, 4.73, 17.36], [-5.97, -0.2, 18.19], [-1.99, -0.2, 18.19], [-3.98, 1.51, 19.06], [-7.96, 1.51, 19.06], [-1.99, 3.23, 19.94], [-5.97, 3.23, 19.94], [-5.97, -1.7, 20.76], [-3.98, 5.29, 20.76], [-3.98, 0.37, 21.58], [-7.96, 0.37, 21.58], [-1.99, 2.08, 22.46], [-5.97, 2.08, 22.46], [-7.96, 3.79, 23.34], [-3.98, 3.79, 23.34], [-3.98, -1.13, 24.16], [-1.99, 5.86, 24.16], [-1.99, 0.93, 24.98], [-5.97, 0.93, 24.98], [-7.97, 2.61, 25.87], [-3.99, 2.68, 25.73], [-5.93, 4.36, 26.68], [-2.05, 4.32, 26.72], [-2.03, -0.45, 27.68], [-5.97, -0.55, 27.84], [-7.96, 1.52, 28.36], [-3.99, 1.53, 29.18], [-5.9, 3.41, 29.15], [-2.03, 3.43, 29.24], [-3.99, 5.1, 30.17], [-5.98, -2.4, 30.28], [-4.27, -0.53, 31.49], [-13.97, -3.71, 7.46], [-11.95, -1.77, 7.86], [-7.93, -1.64, 7.79], [-9.96, -0.43, 9.02], [-13.9, -0.38, 9.02], [-13.95, -5.49, 9.68], [-11.92, 1.45, 9.71], [-11.9, -3.4, 10.43], [-8.0, -3.37, 10.41], [-9.93, -1.37, 11.5], [-13.95, -1.36, 11.49], [-13.93, -6.57, 12.29], [-11.94, 0.41, 12.26], [-11.94, -4.9, 13.14], [-9.95, 2.1, 13.14], [-9.95, -2.83, 13.97], [-13.93, -2.83, 13.97], [-7.96, -0.77, 14.79], [-11.94, -0.77, 14.79], [-13.93, 0.95, 15.67], [-9.95, 0.95, 15.67], [-9.95, -4.33, 16.54], [-13.93, -4.33, 16.54], [-7.96, -2.26, 17.36], [-11.94, -2.26, 17.36], [-13.93, -0.2, 18.19], [-9.95, -0.2, 18.19], [-11.94, 1.51, 19.06], [-13.93, -5.48, 19.06], [-7.96, -3.76, 19.94], [-11.94, -3.76, 19.94], [-13.93, -1.7, 20.76], [-9.95, -1.7, 20.76], [-11.94, 0.37, 21.58], [-13.93, -6.63, 21.58], [-9.95, 2.08, 22.46], [-11.94, -4.91, 22.46], [-13.93, -3.2, 23.34], [-9.95, -3.2, 23.34], [-11.94, -1.13, 24.16], [-7.96, -1.13, 24.16], [-9.95, 0.93, 24.98], [-13.93, 0.93, 24.98], [-13.92, -4.37, 25.88], [-9.95, -4.37, 25.82], [-11.93, -2.59, 26.62], [-7.97, -2.59, 26.62], [-9.92, -0.56, 27.65], [-13.95, -0.62, 27.77], [-13.92, -5.47, 28.4], [-11.95, 1.5, 28.55], [-11.94, -3.6, 29.06], [-7.97, -3.64, 29.04], [-9.96, -2.19, 30.15], [-13.87, -2.38, 30.39], [-11.27, 0.19, 31.18], [-12.24, -2.8, 53.02], [-0.97, 2.49, 51.81], [-1.5, 4.53, 51.9], [-4.25, 2.85, 50.64], [-14.7, -3.32, 48.58], [-3.45, 1.98, 47.33], [-4.09, 3.99, 47.37], [-10.75, -2.37, 46.14], [-3.27, 3.1, 44.06], [-1.96, 6.06, 42.83], [-0.61, 1.08, 42.87], [-13.24, -2.96, 41.64], [-5.76, 2.52, 39.56], [-12.41, -3.84, 38.33], [-13.05, -1.84, 38.37], [-1.81, 3.48, 37.22], [-12.26, -2.93, 34.84], [-1.21, 2.67, 33.95], [-1.58, 4.72, 34.11], [-4.3, 3.07, 32.92], [-8.26, 1.86, 53.02], [-10.92, 0.15, 51.81], [-11.45, 2.2, 51.9], [-14.2, 0.52, 50.64], [-10.72, 1.34, 48.58], [-13.4, -0.35, 47.33], [-12.05, -5.33, 47.37], [-6.77, 2.29, 46.14], [-13.22, 0.77, 44.06], [-9.92, -3.26, 42.83], [-10.56, -1.25, 42.87], [-9.26, 1.71, 41.64], [-13.72, -6.8, 39.56], [-8.43, 0.82, 38.33], [-9.07, 2.83, 38.37], [-11.8, 1.09, 36.93], [-8.29, 1.95, 34.96], [-10.8, -0.02, 33.87], [-11.71, 1.85, 33.44], [-13.16, -6.42, 31.93], [-2.29, -0.47, 53.02], [-4.95, -2.18, 51.81], [-5.48, -0.13, 51.9], [-8.23, -1.81, 50.64], [-4.75, -0.99, 48.58], [-7.43, -2.68, 47.33], [-8.07, -0.67, 47.37], [-0.8, -0.04, 46.14], [-7.25, -1.56, 44.06], [-5.94, 1.4, 42.83], [-6.58, 3.41, 42.87], [-3.29, -0.63, 41.64], [-9.74, -2.14, 39.56], [-4.45, 5.48, 38.33], [-3.1, 0.5, 38.37], [-5.79, -1.16, 37.21], [-2.16, -0.29, 35.15], [-4.87, -1.99, 34.08], [-5.45, 0.04, 33.95], [-8.14, -2.0, 33.06]], "relaxed_positions_A": [[-8.0, 3.28, 7.46], [-3.99, -1.77, 7.86], [-1.96, 5.36, 7.79], [-2.0, -0.43, 9.02], [-5.94, -0.38, 9.02], [-7.98, 1.5, 9.68], [-3.96, 1.45, 9.71], [-5.93, 3.6, 10.43], [-2.03, 3.62, 10.41], [-3.96, 5.62, 11.5], [-5.99, -1.36, 11.49], [-7.96, 0.42, 12.29], [-3.98, 0.41, 12.26], [-5.97, 2.1, 13.14], [-1.99, 2.1, 13.14], [-3.98, 4.16, 13.97], [-5.97, -2.83, 13.97], [-1.99, 6.23, 14.79], [-3.98, -0.77, 14.79], [-5.97, 0.95, 15.67], [-1.99, 0.95, 15.67], [-3.98, 2.66, 16.54], [-7.96, 2.66, 16.54], [-1.99, 4.73, 17.36], [-5.97, 4.73, 17.36], [-5.97, -0.2, 18.19], [-1.99, -0.2, 18.19], [-3.98, 1.51, 19.06], [-7.96, 1.51, 19.06], [-1.99, 3.23, 19.94], [-5.97, 3.23, 19.94], [-5.97, -1.7, 20.76], [-3.98, 5.29, 20.76], [-3.98, 0.37, 21.58], [-7.96, 0.37, 21.58], [-1.99, 2.08, 22.46], [-5.97, 2.08, 22.46], [-7.96, 3.79, 23.34], [-3.98, 3.79, 23.34], [-3.98, -1.13, 24.16], [-1.99, 5.86, 24.16], [-1.99, 0.93, 24.98], [-5.97, 0.93, 24.98], [-7.96, 2.61, 25.88], [-3.98, 2.64, 25.82], [-5.94, 4.39, 26.65], [-2.03, 4.35, 26.69], [-2.02, -0.47, 27.68], [-5.98, -0.57, 27.85], [-7.97, 1.52, 28.36], [-3.98, 1.57, 28.86], [-5.92, 3.43, 29.12], [-2.01, 3.46, 29.23], [-4.0, 5.05, 30.16], [-5.98, -2.39, 30.27], [-4.26, -0.54, 31.53], [-13.97, -3.71, 7.46], [-11.95, -1.77, 7.86], [-7.93, -1.64, 7.79], [-9.96, -0.43, 9.02], [-13.9, -0.38, 9.02], [-13.95, -5.49, 9.68], [-11.92, 1.45, 9.71], [-11.9, -3.4, 10.43], [-8.0, -3.37, 10.41], [-9.93, -1.37, 11.5], [-13.95, -1.36, 11.49], [-13.93, -6.57, 12.29], [-11.94, 0.41, 12.26], [-11.94, -4.9, 13.14], [-9.95, 2.1, 13.14], [-9.95, -2.83, 13.97], [-13.93, -2.83, 13.97], [-7.96, -0.77, 14.79], [-11.94, -0.77, 14.79], [-13.93, 0.95, 15.67], [-9.95, 0.95, 15.67], [-9.95, -4.33, 16.54], [-13.93, -4.33, 16.54], [-7.96, -2.26, 17.36], [-11.94, -2.26, 17.36], [-13.93, -0.2, 18.19], [-9.95, -0.2, 18.19], [-11.94, 1.51, 19.06], [-13.93, -5.48, 19.06], [-7.96, -3.76, 19.94], [-11.94, -3.76, 19.94], [-13.93, -1.7, 20.76], [-9.95, -1.7, 20.76], [-11.94, 0.37, 21.58], [-13.93, -6.63, 21.58], [-9.95, 2.08, 22.46], [-11.94, -4.91, 22.46], [-13.93, -3.2, 23.34], [-9.95, -3.2, 23.34], [-11.94, -1.13, 24.16], [-7.96, -1.13, 24.16], [-9.95, 0.93, 24.98], [-13.93, 0.93, 24.98], [-13.92, -4.37, 25.89], [-9.95, -4.38, 25.84], [-11.93, -2.59, 26.62], [-7.97, -2.59, 26.61], [-9.92, -0.57, 27.67], [-13.95, -0.62, 27.82], [-13.92, -5.46, 28.4], [-11.95, 1.51, 28.51], [-11.95, -3.59, 29.08], [-7.97, -3.63, 29.04], [-9.95, -2.2, 30.14], [-13.87, -2.35, 30.37], [-11.24, 0.21, 31.19], [-12.26, -2.82, 52.98], [-1.0, 2.47, 51.76], [-1.53, 4.51, 51.85], [-4.28, 2.83, 50.59], [-14.73, -3.33, 48.53], [-3.48, 1.97, 47.28], [-4.12, 3.98, 47.32], [-10.78, -2.39, 46.09], [-3.3, 3.09, 44.02], [-1.99, 6.05, 42.78], [-0.64, 1.06, 42.82], [-13.27, -2.97, 41.59], [-5.79, 2.5, 39.52], [-12.44, -3.86, 38.28], [-13.08, -1.85, 38.32], [-1.84, 3.47, 37.18], [-12.28, -2.9, 34.9], [-1.2, 2.68, 33.87], [-1.59, 4.74, 34.05], [-4.35, 3.09, 33.04], [-8.28, 1.84, 52.98], [-10.95, 0.14, 51.76], [-11.48, 2.18, 51.85], [-14.22, 0.5, 50.59], [-10.75, 1.33, 48.53], [-13.43, -0.36, 47.28], [-12.08, -5.35, 47.32], [-6.8, 2.27, 46.09], [-13.25, 0.76, 44.02], [-9.95, -3.28, 42.78], [-10.59, -1.27, 42.82], [-9.29, 1.69, 41.59], [-13.74, -6.82, 39.52], [-8.46, 0.8, 38.28], [-9.1, 2.81, 38.32], [-11.83, 1.08, 36.94], [-8.28, 1.95, 35.0], [-10.81, -0.01, 33.85], [-11.69, 1.87, 33.42], [-13.09, -6.39, 32.06], [-2.31, -0.49, 52.98], [-4.98, -2.19, 51.76], [-5.51, -0.15, 51.85], [-8.25, -1.83, 50.59], [-4.78, -1.0, 48.53], [-7.46, -2.69, 47.28], [-8.1, -0.69, 47.32], [-0.83, -0.06, 46.09], [-7.28, -1.57, 44.02], [-5.97, 1.38, 42.78], [-6.61, 3.39, 42.82], [-3.32, -0.64, 41.59], [-9.77, -2.16, 39.52], [-4.48, 5.46, 38.28], [-3.13, 0.48, 38.32], [-5.81, -1.18, 37.21], [-2.13, -0.27, 35.17], [-4.87, -1.95, 34.03], [-5.45, 0.07, 33.93], [-8.15, -1.98, 33.13]], "largest_force_eV_per_A": 0.034}, "notes_on_the_results": {"warnings": ["NaInSe₂'s bare levels, and so the dipole, are those of its partly filled plane, and may be far from a real surface's. So may the line-up, where the crystals hardly bond.", "The calculated cell of CsS differs in shape from its measured one by over 5%, so the fit and the strains may not be the real crystal's."]}, "run_times": ["structure search with the learned potential PET-MAD and D3 (172 atoms): 316 s on 16 vCPUs (AMD EPYC).", "r²SCAN+rVV10 potentials and edges of a bulk crystal in our DFT code, 2 runs (4 atoms): 5 to 10 s each on 16 vCPUs (AMD EPYC).", "HSE06 band edges of a bulk crystal in our DFT code, 2 runs (4 atoms): 7 s each on 16 vCPUs (AMD EPYC).", "r²SCAN+rVV10 relaxation of a slab in our DFT code, 3 runs (60 to 172 atoms): 23 to 614 s each on 16 vCPUs (AMD EPYC, Intel Xeon).", "r²SCAN+rVV10 single point of a slab in our DFT code, 3 runs (60 to 172 atoms): 97 to 325 s each on 16 vCPUs (AMD EPYC, Intel Xeon)."]}